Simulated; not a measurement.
{"film": "amorphous InGaZnO₄ of low density (5.53 g/cm³)", "defect": "one added H", "method": "Plane-wave PAW DFT in VASP 6.6.1, with the potentials In_d, Ga_d_GW, Zn, O and H, at 450 eV, in a periodic amorphous cell of about 72 metal atoms, made self-consistent at the one k-point (¼, ¼, ¼). Each run begins with a rough one in PBEsol, which in a charged cell gives a BRMIX warning, as it starts from neutral atoms. Every run is a single point at a structure that r²SCAN relaxed in our DFT code, in a cell that a learned potential had quenched. A defect's structure is a minimum from a search about one site. It needn't be the lowest there, nor its charge the stable one. The cell has one defect for about 100 O, and a uniform background cancels any charge. Its O are matched to the perfect film's by the least movement, which also names any vacant site, and a distance from the defect is from the nearest of that site and its H. r²SCAN and LAK are meta-GGAs, and HSE06 is a screened hybrid. A shift is a core electron's binding energy, as XPS sees it, less its element's mean in the perfect cell. An initial-state shift has no hole, and is that of the depth of r²SCAN's 1s level, for the metals too. A shift with the hole comes from the cost in total energy of taking an electron from one atom's O 1s, In 3d, Ga 2p or Zn 2p shell and out of the cell, while the valence electrons relax, without spin, and the atoms and the other core electrons are held. That cost less the 1s level's depth is set against its mean over eight O, or two atoms of that metal, drawn at random from the perfect cell, and the difference is added to the initial-state shift. A defect's cell is aligned with the perfect one on the levels of the half of the atoms that lie furthest from the defect. The atoms described are any hydroxyl's O, the nearest metal to any H on metal and, where electrons are trapped, the nearby metal or pair of metals whose spheres gain most s electrons in r²SCAN. Beside an H, those must also match the metals that hold the electrons in our DFT code. If that leaves no O or no metal, the most changed one is added, which is that within 4 Å whose 1s level the defect moves most, up or down. In, Ga and Zn count as bonded to O within 2.65, 2.35 and 2.5 Å, and to H within 2.45, 2.2 and 2.25, and H to O within 1.3.", "film's_making": "The film is modelled by 8 cubic, periodic and stoichiometric cells of 168 atoms, with no surface and no hydrogen of their own. A learned potential cooled each from a melt, at 10 K/ps from 1,900 to 700 K, in a swollen box that it then released, which left it less dense, with wider voids. r²SCAN relaxed the cells to zero pressure, though a cube keeps a shear stress of about 1 GPa, and aged them: it put a vacancy (neutral, and +2) or a proton at each O, or a hydride beside each metal atom, relaxed, undid that and relaxed again, and kept any form that was over 0.04 eV lower with no O–O or metal–metal bond. A wider search can still find lower ones. A sputtered or ALD film isn't made so, and its structure may differ.", "known_errors": "An initial-state shift can have the wrong sign beside a defect: in our first 450 or so defects, r²SCAN's hole added 0.4 to 1.0 eV at a hydroxyl, and took 0.3 to 1.0 eV from a metal with trapped electrons, 0.2 ± 0.1 from a hydride's metal and 0.1 ± 0.2 from an O beside a vacancy. Beside a charged defect that was alone, with no free carriers, the shifts would be roughly 0.2 eV higher for each positive charge and lower for each negative one, which can be 100% of them, and that isn't added. The few drawn atoms leave the zero of the shifts with a hole unsure by about 0.04 eV, or 8% of a shift of 0.5 eV. In five defects' cells, a cutoff of 600 eV or four k-points moved r²SCAN's shifts by at most 0.01 eV, or 2% of their mean size. Between gases, such shifts were within about 5% of those of PySCF with all electrons, though each metal had only two or three gases. No larger cell was tried, and no second code has repeated a film.", "lab_check": "Against hydroxyls' measured O 1s shifts in eight crystalline hydroxides and oxyhydroxides, r²SCAN's were 14% (0.16 eV) off on average, mostly too small, which passes our bar of 25%. LAK's and HSE06's were 12% off. In amorphous InGaZnO₄, ZnGa₂O₄ and ZnAl₂O₄, seven separations of O 1s from a metal's line, less the same in that metal's own oxide, were 92% (0.23 eV) off in r²SCAN, which misses that bar, though the sources themselves scatter by 0.1 to 0.3 eV. The shifts of metal–metal bonds in GaSe and InSe had the right sign and were 33% too small, but are too few for a test. No shift at a vacancy or a hydride was checked.", "series": "XPS shifts: added H atoms in amorphous InGaZnO₄ of low density (5.53 g/cm³)", "cell": {"name": "cell 4, site 130", "atoms_with_no_defect": "In24 Ga24 Zn24 O96", "side_Å": 13.16, "film's_density_g/cm³": 5.53}, "charge": "+1", "hydrogen_is": "a hydroxyl", "atoms_within_4_Å_of_the_defect_or_described_below,_by_their_numbers_in_this_cell,_xyz_in_Å": "H 168: 0.00 0.00 0.00; O 130: 0.27 0.44 -0.85; O 73: -0.30 -0.93 1.39; Zn 70: 0.86 -1.12 -1.98; Ga 39: 1.36 -1.65 1.33; Ga 30: -0.58 2.10 -1.27; In 4: -1.72 0.98 1.61; O 137: 1.72 -2.20 -0.49; O 143: -0.97 2.65 0.43; In 19: 2.36 1.62 -1.01; O 153: 2.05 2.14 1.04; O 79: -3.05 0.74 -0.06; O 106: -0.25 1.57 2.97; O 117: 2.53 -0.11 -2.28; Zn 60: -1.57 -1.99 2.49; O 151: -1.74 1.71 -2.62; O 97: 2.70 -0.63 2.26; Zn 55: 0.57 3.03 1.84; O 122: 0.94 2.93 -1.89; O 134: -0.29 -1.96 -3.18; O 92: -2.69 -2.59 -0.73; O 74: -3.01 -0.64 2.34; Ga 38: 3.33 1.09 1.81", "about_this_form": ["A wider search in r²SCAN has since found a lower form at this site and charge."], "atoms": [{"line": "O 1s of atom 130", "is": "a hydroxyl's O", "neighbours_(and_how_many_O_each_metal_has)": "Ga at 1.91 Å (4 O), Zn at 2.01 Å (4 O), In at 2.41 Å (6 O); H at 0.996 Å", "from_the_defect_Å": 1.0, "in_the_perfect_film": "Ga at 1.86 Å (4 O), Zn at 1.94 Å (4 O), In at 2.32 Å (6 O), In at 2.40 Å (6 O)", "moved_from_there_Å": 0.23, "initial-state_shift_in_r²SCAN_eV": 1.19, "of_which_the_change_from_the_perfect_film_eV": 1.17, "shift_with_the_hole_eV": {"r²SCAN": 1.85, "LAK": 1.98, "HSE06": 1.87}}, {"line": "Ga 2p of atom 30", "is": "the most changed metal within 4 Å", "neighbours": "O at 1.82, 1.82, 1.85 and 1.91 Å; nearest metal In at 2.99 Å", "from_the_defect_Å": 2.52, "in_the_perfect_film": "O at 1.83, 1.84, 1.85 and 1.86 Å; nearest metal In at 2.90 Å", "moved_from_there_Å": 0.06, "initial-state_shift_in_r²SCAN_eV": 0.65, "of_which_the_change_from_the_perfect_film_eV": 0.38, "shift_with_the_hole_eV": {"r²SCAN": 0.72, "LAK": 0.72, "HSE06": 0.75}}], "other_atoms_within_4_Å": {"columns": "the atom (and its neighbours), its distance from the defect in Å, its initial-state shift in r²SCAN, and the change in that from the perfect film, in eV", "rows": ["O 73 (InGaZn) 1.69 0.13 0.28", "Zn 70 (4 O) 2.43 0.27 0.23", "Ga 39 (4 O) 2.51 0.55 0.22", "In 4 (6 O) 2.56 0.23 0.05", "O 137 (InGaZn2) 2.84 0.59 0.05", "O 143 (InGaZn2) 2.86 0.41 0.34", "In 19 (6 O) 3.04 0.35 0.17", "O 153 (InGaZn) 3.14 -0.09 0.16", "O 79 (In4) 3.14 0.06 0.13", "O 106 (InGaZn) 3.37 -0.05 0.13", "O 117 (In2Zn2) 3.40 0.15 0.14", "Zn 60 (4 O) 3.55 -0.31 0.20", "O 151 (InGa2) 3.58 0.84 0.00", "O 97 (Ga2Zn2) 3.58 0.66 0.03", "Zn 55 (4 O) 3.59 0.06 0.09", "O 122 (InGa2) 3.61 0.64 0.16", "O 134 (InGaZn) 3.74 0.26 0.01", "O 92 (In3Ga) 3.80 -0.15 0.02", "O 74 (In3Zn) 3.86 0.09 0.04", "Ga 38 (4 O) 3.95 0.24 0.03"]}, "initial-state_shifts_in_r²SCAN_of_the_cell's_95_O_other_than_a_hydroxyl's": {"mean_change_from_the_perfect_film_of_the_13_within_4_Å_eV": 0.11, "greatest_eV": {"here": 0.97, "at_the_same_sites_in_the_perfect_film": 0.95}, "number_over_+0.8_eV": {"here": 3, "at_the_same_sites_in_the_perfect_film": 4}}, "rough_addition_to_the_shifts_beside_the_defect_if_it_were_alone,_with_no_background_or_free_carriers,_as_a_point_charge_in_the_film's_calculated_static_permittivity_eV": 0.23, "mean_seconds_for_one_hole_on_16_vCPUs,_with_the_last_two_starting_from_r²SCAN's_orbitals": {"the start in PBEsol": 276, "r²SCAN": 429, "LAK": 536, "HSE06": 2834}, "run_times": ["r²SCAN ground state, with core levels and field gradients, in VASP, 2 runs (168 to 169 atoms): 505 to 605 s each on 16 vCPUs (AMD EPYC).", "single points with a core hole in r²SCAN, then LAK, then HSE06, in VASP, 2 runs (169 atoms): 3,725 to 4,428 s each on 16 vCPUs (AMD EPYC, Intel Xeon).", "LAK ground state, with core levels and field gradients, in VASP (169 atoms): 847 s on 16 vCPUs (Intel Xeon).", "HSE06 ground state, with core levels and field gradients, in VASP (169 atoms): 4,287 s on 16 vCPUs (Intel Xeon)."]}